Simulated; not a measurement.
{"formula": "Rb2MnSnTe4", "space_group": "Fddd", "property": "Bader charges", "method": {"name": "r²SCAN+rVV10, with Bader's analysis of the density", "program": "our DFT code", "known_error": "In our tests on over 100 crystals, our DFT code's and VASP's mean charges of an element differed by 0.01 e in the median, and by about 0.3 e at most, in perchlorates, where our DFT code's match a calculation with all the electrons."}, "notes": ["A Bader charge is not an oxidation state: in a salt it's usually smaller, and in an alloy it also counts how the atoms share the space.", "Our own script averages the atoms' charges, and gives any maximum of the density on a bond between two like atoms of a non-metal or metalloid to those atoms.", "The values leave out spin–orbit coupling.", "The remaining notes are on the crystal's structure and ground state.", "Without a U, the gap in r²SCAN+rVV10 of a compound with moments on an open d shell can be several times too narrow.", "With spin–orbit coupling a gap in r²SCAN+rVV10 is usually too narrow, so it needn't be nearer the real one than the gap without.", "r²SCAN+rVV10 can choose the wrong magnetic order, or give one to a crystal that really has none."], "caution": "The crystal's structure or ground state is in some doubt; see the notes after the results.", "structure": {"origin_choice": 2, "cell": {"a": 6.675, "b": 14.839, "c": 25.094}, "sites": [["Rb", "16g", 0.125, 0.125, 0.4396], ["Mn", "8a", 0.125, 0.125, 0.125], ["Sn", "8b", 0.125, 0.125, 0.625], ["Te", "32h", 0.1275, 0.2716, 0.3121]], "relaxed_in": "r²SCAN+rVV10", "starting_structure": "a calculated one, made by putting other elements into a structure from the Materials Project or the Crystallography Open Database and relaxing it with the learned potential PET-OMat"}, "values": {"mean_charges_e": {"Rb": 0.82, "Mn": 0.93, "Sn": 0.71, "Te": -0.82}, "mean_basin_volumes_Å3": {"Rb": 31.8, "Mn": 17.2, "Sn": 24.9, "Te": 51.3}}, "ground_state": {"method": "r²SCAN+rVV10", "program": "our DFT code", "energy_above_hull_meV_per_atom": 27, "magnetic_order": "antiferromagnetic"}, "notes_on_the_results": {"notes": ["The remaining notes are on the crystal's structure and ground state.", "The ground state's band edges weren't searched for again with spin–orbit coupling, so its gap with that may be too wide."]}, "run_times": {"this_property": ["Our DFT code, r²SCAN+rVV10 single point with Bader charges (32 atoms, 48 k-points, spin-polarised): 5.0 min on 16 vCPUs (Intel Xeon)."]}}